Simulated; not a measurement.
{"formula": "Ru2MnGe", "space_group": "Fm-3m", "property": "relaxed structure and ground state", "method": {"name": "r²SCAN+rVV10", "program": "dft", "in_general": "The crystal is relaxed with density functional theory in a plane-wave PAW code, using r²SCAN+rVV10, with spin. That is r²SCAN, a meta-GGA functional, with the nonlocal rVV10 term for dispersion forces. DFT starts from a learned potential's guess (PET-MAD or PET-OMat) where that lies near the starting structure, and from the starting structure too where the guess goes far. A few collinear magnetic orders are tried wherever a moment survives, and the relaxation keeps the starting symmetry unless such an order lowers it. All this is at 0 K, for perfectly ordered crystals, without zero-point energy, spin–orbit coupling or a Hubbard U.", "caveats": ["In our tests, without rVV10, r²SCAN made most magnetic metals' net moments too large, a few by over half. A weak moment can be several times too large, and even a large one may not be real."]}, "notes": ["In our tests, without rVV10, r²SCAN made most magnetic metals' net moments too large, a few by over half. A weak moment can be several times too large, and even a large one may not be real."], "caution": "Some of these results are doubtful; see the notes after them.", "values": {"volume_Å3_per_atom": 13.19, "density_g_per_cm3": 10.38, "formation_energy_eV_per_atom": -0.37, "cohesive_energy_eV_per_atom": 5.6, "band_gap_eV": 0.0, "magnetic_order": "antiferromagnetic", "net_spin_moment_μB_per_formula_unit": 0.0, "largest_atomic_spin_moment_μB": 3.35}, "structure": {"cell": {"a": 5.954}, "sites": [["Ru", "8c", 0.25, 0.25, 0.25], ["Mn", "4a", 0, 0, 0], ["Ge", "4b", 0.5, 0.5, 0.5]], "relaxed_in": "r²SCAN+rVV10", "starting_structure": "a calculated one from the Materials Cloud three-dimensional crystals database, as copied in the data set Massive Atomic Diversity", "before_relaxation": {"space_group": "Fm-3m", "cell": {"a": 5.924}, "sites": [["Ru", "8c", 0.25, 0.25, 0.25], ["Mn", "4a", 0, 0, 0], ["Ge", "4b", 0.5, 0.5, 0.5]]}}, "notes_on_the_results": {"notes": ["Relaxed Ru₂MnGe: space group Fm-3m, 4 atoms in the primitive cell, 13.19 Å³ per atom, 10.38 g/cm³", "Neighbours: Ru has 4 Ge at 2.58 Å, 4 Mn at 2.58 Å and 6 Ru at 2.98 Å. Mn has 8 Ru at 2.58 Å and 6 Ge at 2.98 Å. Ge has 8 Ru at 2.58 Å and 6 Mn at 2.98 Å.", "Formation energy: −0.370 eV per atom, from hcp Ru (space group P6_3/mmc), antiferromagnetic δ-Mn (space group Im-3m, lower in r²SCAN+rVV10 than its usual form) and Ge (space group Fd-3m).", "Magnetism: antiferromagnetic, with no net moment. Spins are opposed in half of the Mn–Mn pairs at 4.21 Å and in all at 5.95 Å. The spins form alternating (111) layers, 3.4 Å apart. The moments within atomic spheres, whose radii are about 0.4 of each atom's shortest bond and so grow with it, are Ru ±0.07, Mn ±3.35 μB.", "This is the lowest state found from four collinear starts. On the structure relaxed from parallel spins, rougher runs with fewer k-points give the states these energies in meV per Mn, by the share of Mn–Mn pairs that are opposed: this order (half at 4.21 Å and all at 5.95 Å), −73; parallel, 0; 2/3 at 4.21 Å and none at 5.95 Å, +35; 2/3 at 4.21 Å and 1/3 at 5.95 Å, +60. With each relaxed and with the full k-points, this state lies 74 meV per Mn below parallel spins.", "This order shifts atoms by up to 0.01 Å, which is averaged out in the structure above.", "Band gap (r²SCAN+rVV10): none, so it is a metal. The density of states at the Fermi level, averaged over about 0.1 eV, is 0.52 per eV per atom."]}, "run_times": {"this_calculation": ["r²SCAN+rVV10 single point, 6 runs (spin-polarised): from 4 s (4 atoms, 6×6×6 k-mesh) to 12 s (8 atoms, 432 k-points, light settings) on 4 vCPUs (AMD EPYC), summing to 46 s.", "r²SCAN+rVV10 single point, 2 runs (spin-polarised): 8 s (8 atoms, 864 k-points) and 10 s (16 atoms, 216 k-points, light settings) on 16 vCPUs (Intel Xeon).", "r²SCAN+rVV10 relaxation (4 atoms, 9×9×9 k-mesh, spin-polarised, 5 steps): 8 s on 4 vCPUs (AMD EPYC).", "r²SCAN+rVV10 relaxation, 2 runs (spin-polarised, 4 steps): 10 s (4 atoms, 16×16×16 k-mesh) and 12 s (8 atoms, 392 k-points) on 16 vCPUs.", "r²SCAN+rVV10 single point with band energies (8 atoms, 864 k-points, bands at 213 k-points, spin-polarised): 14 s on 16 vCPUs (AMD EPYC).", "Together these used 18 vCPU-minutes."]}}